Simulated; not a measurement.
{"formula": "Bi4MgO8", "space_group": "P1", "property": "band gap", "method": {"name": "HSE06, without phonons or spin–orbit coupling, but for the values that name the coupling", "program": "dft", "known_error": "In our tests on 150 semiconductors to which it gave 1 to 4 eV, HSE06 missed the measured gap by 0.3 eV on average, and was up to about 1 eV too narrow in ionic ones."}, "notes": ["HSE06's band edges were sought on its k-mesh, at points where the ground state's bands lie at or near their edges, and where its own levels pointed to a narrower gap. So a place that symmetry doesn't fix is usually taken from those bands, and is only rough.", "The change that spin–orbit coupling makes to the gap is from HSE06 made self-consistent with it.", "In our tests on 16 gaps under 4 eV, HSE06 with the coupling was 0.2 eV narrower than measured on average, and it can be 1 eV narrower in an ionic crystal.", "Coordinates of k are in the reciprocal axes of the conventional cell."], "caution": "The crystal's structure or ground state is in some doubt; see the notes after the results.", "structure": {"cell": {"a": 5.727, "b": 6.18, "c": 6.468, "alpha": 107.2, "beta": 89.02, "gamma": 111.44}, "sites": [["Bi", "1a", 0, 0, 0], ["Bi", "1a", 0.2276, 0.4653, 0.6686], ["Bi", "1a", 0.4481, 0.9224, 0.2748], ["Bi", "1a", 0.7854, 0.5751, 0.418], ["Mg", "1a", 0.6563, 0.3473, 0.9085], ["O", "1a", 0.2316, 0.7715, 0.9631], ["O", "1a", 0.1725, 0.678, 0.4337], ["O", "1a", 0.2148, 0.144, 0.3088], ["O", "1a", 0.2825, 0.2472, 0.8786], ["O", "1a", 0.7888, 0.8629, 0.7025], ["O", "1a", 0.7382, 0.7039, 0.0953], ["O", "1a", 0.8313, 0.3641, 0.6438], ["O", "1a", 0.7713, 0.2083, 0.1083]], "relaxed_in": "r²SCAN", "starting_structure": "a calculated one from the Materials Project"}, "values": {"band_gap_eV": 2.1, "gap_type": "indirect, but nearly direct", "valence_top_at": "near k = (−0.21, 0.06, 0.43)", "conduction_bottom_at": "near k = (0.17, 0.05, 0.4)", "least_direct_gap_eV": 2.13, "least_direct_gap_at": "zone-boundary point k = (0, 0, 0.5)", "band_gap_with_spin_orbit_eV": 2.03, "gap_type_with_spin_orbit": "indirect", "least_direct_gap_with_spin_orbit_eV": 2.1}, "ground_state": {"method": "r²SCAN", "program": "dft", "energy_above_hull_meV_per_atom": 101, "band_gap_eV": 1.5, "band_gap_with_spin_orbit_eV": 1.45, "magnetic_order": "none"}, "notes_on_the_results": {"notes": ["At their nearest, the two edges' k-points lie 0.18 Å⁻¹ apart.", "The remaining notes are on the crystal's structure and ground state.", "The crystal's relaxation moved far from the starting structure.", "Another structure of this formula, one from the Materials Project in space group P-1, lies 12 meV per atom below the crystal."]}, "run_times": {"this_property": ["HSE06 single point with band energies, 2 runs (13 atoms): 15 s (18 k-points, bands at 2 k-points) and 43 s (48 k-points, bands at 7 k-points) on 16 vCPUs (AMD EPYC).", "HSE06+SOC single point with band energies (13 atoms, 18 k-points, bands at 2 k-points): 2.5 min on 16 vCPUs (AMD EPYC).", "Together these used 55 vCPU-minutes."]}}